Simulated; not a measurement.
{"formula": "Zr0.5Y0.5B12", "space_group": "Fm-3m", "property": "random alloy", "of": {"alloy": "Zr1-xYxB12", "x": 0.5}, "method": {"name": "r²SCAN on a special quasirandom cell of 104 atoms, at 0 K and without the entropy of mixing", "program": "The DFT code, and icet 4.0 for the arrangement", "known_error": "We have no test on such alloys, and in our tests on eight alloys of two metals, the mixing energy missed the measured or fitted one by 17 meV per atom on average, and by 48 in Cu–Au."}, "notes": ["In our tests two codes' mixing energies differed by up to 1.3 meV per atom, which here would be 0.07 eV in the interaction parameter.", "Neither end member was found to have moments, and the cell was calculated without spin.", "The cell holds only 4 Zr atoms, so it is a rough stand-in for a random alloy.", "The distances are means over each shared site's 24 nearest atoms.", "The formation energy is relative to hcp Y (ferromagnetic in r²SCAN, unlike the real metal; the moments lower that metal by about 40 meV per Y atom), ω-Zr (lower in r²SCAN than its usual form) and α-rhombohedral B."], "values": {"mixing_energy_meV_per_atom": -1.3, "interaction_parameter_eV_per_shared_site": -0.068, "formation_energy_eV_per_atom": -0.248, "density_g_per_cm3": 3.54, "volume_Å3_per_atom": 7.92, "volume_above_vegards_law_percent": 0.0, "mean_nearest_neighbour_distances_Å": {"Zr–B": 2.76, "Y–B": 2.77}}, "structure": {"cell": {"a": 7.441}, "sites": [[{"Zr": 0.5, "Y": 0.5}, "4a", 0, 0, 0], ["B", "48i", 0.5, 0.1693, 0.1693]], "relaxed_in": "r²SCAN", "starting_structure": "one between the relaxed ZrB12 and YB12, both begun in the structure of ZrB12, which is a measured one from the Crystallography Open Database"}, "ground_state": {"method": "r²SCAN", "program": "dft", "energy_above_hull_meV_per_atom": 7}, "notes_on_the_results": {"notes": ["Among measured and predicted phases the hull is of YB12 (Fm-3m), B and ZrB2 (P6/mmm), and lies 8 meV per atom below the end members in this structure, from which the mixing energy is taken.", "The mixing energy takes the end members on the cell's own k-points, and would be −0.2 meV per atom with them on their usual meshes. In our tests on small cells of metals, the k-points left errors of up to 4 meV per atom in the mixing energy.", "The structure is the supercell's average, in ZrB12's symmetry, and the atoms lie up to 0.02 Å from its sites. A learned potential took the relaxation's first steps, and DFT finished it."]}, "run_times": {"this_property": ["r²SCAN single point, 4 runs (13 atoms): from 4 s (7×7×7 k-mesh, light settings) to 10 s (1,024 k-points) on 4 vCPUs, summing to 27 s.", "r²SCAN relaxation (13 atoms, 7×7×7 k-mesh, 5 steps): 6 s on 4 vCPUs (AMD EPYC).", "r²SCAN single point with band energies (13 atoms, 432 k-points, bands at 83 k-points): 6 s on 4 vCPUs (AMD EPYC).", "The learned potential PET-MAD, first guess at the structure, which DFT may not use (13 atoms): 10 s on 4 vCPUs (Intel Xeon).", "r²SCAN single point, 6 runs (13 atoms): from 3 s (7×7×7 k-mesh, spin-polarised, light settings) to 10 s (10×10×10 k-mesh) on 4 vCPUs (AMD EPYC), summing to 36 s.", "r²SCAN single point (104 atoms, 5×5×5 k-mesh): 2.8 min on 16 vCPUs (AMD EPYC).", "r²SCAN relaxation (13 atoms, 7×7×7 k-mesh, 5 steps): 5 s on 4 vCPUs (AMD EPYC).", "r²SCAN relaxation (104 atoms, 60 k-points, 4 steps): 98 s on 16 vCPUs (AMD EPYC).", "r²SCAN single point with band energies (13 atoms, 432 k-points, bands at 83 k-points): 9 s on 4 vCPUs (AMD EPYC).", "The learned potential PET-MAD, relaxations of the shaken end members, with the choice of their supercell (104 atoms): 73 s on 4 vCPUs (Intel Xeon).", "icet and the learned potential PET-MAD, search for a special quasirandom structure, and its relaxation to start DFT from (104 atoms): 24 s on 4 vCPUs (Intel Xeon).", "Together these used 84 vCPU-minutes.", "Its runs, timed or not, include those on its pure end members."]}}